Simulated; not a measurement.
{"formula": "Sc3Zr2S8", "space_group": "C2/m", "property": "plasma frequency and Fermi velocity", "method": {"name": "r²SCAN", "program": "The DFT code and BoltzTraP2 26.3.1", "known_error": "In our tests on 28 metals, its plasma frequencies missed the measured ones by 13% in the median and were mostly too high, most of all in the magnets Fe and FeSn, at 1.7 and 2.6 times the measured."}, "notes": ["BoltzTraP2 interpolated the bands from 554 irreducible k-points. The sums over the Fermi surface are at 300 K, without spin–orbit coupling. The plasma frequency is Drude's, unscreened. All electrons are taken to have one mean free path λ, which isn't calculated. Correlations that make electrons heavier are left out."], "structure": {"cell": {"a": 12.046, "b": 7.419, "c": 6.315, "beta": 91.31}, "sites": [["Sc", "2a", 0, 0, 0], ["Sc", "4h", 0, 0.2514, 0.5], ["Zr", "4i", 0.2692, 0, 0.006], ["S", "4i", 0.12, 0, 0.6763], ["S", "4i", 0.3868, 0, 0.3314], ["S", "8j", 0.1323, 0.236, 0.169]], "relaxed_in": "r²SCAN", "starting_structure": "a calculated one from the Alexandria database"}, "values": {"plasma_frequency_eV": 1.65, "rms_fermi_velocity_1e5_m_per_s": 3.24, "resistivity_times_mean_free_path_1e-16_ohm_m2": 59.9, "lowest_plasma_frequency_eV": 0.96, "highest_plasma_frequency_eV": 2.36, "resistivity_times_mean_free_path_along_best_axis_1e-16_ohm_m2": 29.2, "resistivity_times_mean_free_path_along_worst_axis_1e-16_ohm_m2": 161}, "ground_state": {"method": "r²SCAN", "program": "dft", "energy_above_hull_meV_per_atom": 79, "magnetic_order": "none"}, "notes_on_the_results": {"notes": ["The plasma frequency is 2.36 eV along b, 1.29 at 7° from a and 0.96 at 7° from the normal to the ab plane, with a root mean square of 1.65. On their own k-mesh, these sums have 0.21 states per eV and atom at the Fermi level.", "The resistivity times λ is 29.2 × 10⁻¹⁶ Ω m² along b, 104 at 2° from a and 161 at 2° from the normal to the ab plane, with a harmonic mean of 59.9."]}, "run_times": {"this_property": ["r²SCAN single point with band energies, 5 runs (13 atoms, 160 k-points): from 12 s (bands at 78 k-points) to 35 s (bands at 320 k-points) on 16 vCPUs, summing to 1.8 min.", "BoltzTraP2, band interpolation and Boltzmann transport, 3 runs (13 atoms, 3 bands): from 2 s (78 irreducible k-points) to 4 s (554 irreducible k-points) on 4 vCPUs (AMD EPYC), summing to 8 s.", "Together these used 29 vCPU-minutes."]}}